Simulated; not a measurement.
{"formula": "KNaEuNbO5", "space_group": "P4/nmm", "property": "lattice thermal conductivity", "of": {"temperature_K": 300}, "method": {"name": "the phonons' Boltzmann equation with three-phonon, four-phonon and isotope scattering but none by spins, and wave-like tunnelling between branches, on forces from r²SCAN", "program": "The DFT code, phono3py 4.13 and FourPhonon 1.3, with our own scripts for the force constants", "known_error": "In our test of r²SCAN near 300 K on 7 crystals with such strongly damped phonons, it was typically a factor of 1.4 from the measured value, and mostly too low. None of those was a metal or a magnet, or held hydrogen."}, "notes": ["The crystal is taken as perfectly ordered, and any mixing of its elements on one kind of site, as in a solid solution, would usually lower the conductivity, and greatly if their masses differ widely.", "The conductivity is a mean over directions, for the perfect lattice as it is at 0 K, whether or not that survives to this temperature.", "The force constants were fitted to the forces in 66 randomly displaced supercells, with Born charges found by perturbation theory with PBEsol+U, on the crystal as relaxed in that, with a U of 8.8 eV on Eu.", "The forces are those of the antiferromagnetic state that was calculated, at 0 K. Heat that the spins carry is left out, and so is their scattering of phonons. That scattering would lower the lattice's part, above all where the spins are disordered. In our test at 300 K, MnF₂, MnO and MnTe, and NiO and Fe₂O₃ with a U, came out at 0.7 to 1.4 times their measured conductivities, but Cr₂O₃ at 3.4 times.", "The strongest bonds set the cubic forces' share, which says little of a loosely held atom.", "The carriers' medians are weighted by the heat that each mode carries, and that of the free path needn't be the product of the other two. These medians follow whichever modes still carry the heat, so more scattering can raise them.", "Branches are counted from the lowest at each wavevector.", "The phonons' mesh has 405 wavevectors, and a listed mode's share of the heat is that of all its equivalent wavevectors together. The modes nearest Γ also stand for the longer waves that the mesh misses, so their shares, and those of the lowest frequencies, depend on the mesh.", "Tunnelling between branches is in the conductivity, and is left out of the shares of the heat and of the medians.", "An element's sites are numbered in the order in which the structure lists them.", "The heat capacity and the diffusivity too are the vibrations' alone.", "Wavevectors q are in the reciprocal axes of the conventional cell.", "The remaining notes are on the crystal's structure and ground state.", "r²SCAN puts Eu's filled 4f levels too high, which narrows the gap of a compound of divalent Eu or closes it, and its volume can be 5% too small. It also binds trivalent Eu too weakly, by about 0.6 eV for each Eu atom beyond its usual error, in our test against measurement.", "Beside the open 4f shell of trivalent Ce, Eu or Yb, the gap in r²SCAN usually opens at the 4f levels, and was 4 to 8 times too narrow in our tests on five oxides.", "r²SCAN can choose the wrong magnetic order, or give one to a crystal that really has none."], "caution": "Some of these results are doubtful; see the notes after them.", "structure": {"origin_choice": 2, "cell": {"a": 5.676, "c": 8.217}, "sites": [["K", "2a", 0.75, 0.25, 0], ["Na", "2c", 0.25, 0.25, 0.2422], ["Eu", "2b", 0.75, 0.25, 0.5], ["Nb", "2c", 0.25, 0.25, 0.741], ["O", "2c", 0.25, 0.25, 0.9652], ["O", "8j", 0.0184, 0.0184, 0.6691]], "relaxed_in": "r²SCAN", "starting_structure": "a calculated one from the Materials Project"}, "values": {"conductivity_W_per_m_K": 3.2, "conductivity_by_axis_W_per_m_K": {"a": 3.6, "b": 3.6, "c": 2.4}, "isotopically_pure_conductivity_W_per_m_K": 3.2, "conductivity_in_100_nm_grains_W_per_m_K": 2.3, "conductivity_by_axis_within_one_100_nm_grain_W_per_m_K": {"a": 2.6, "b": 2.6, "c": 1.6}, "frequency_below_which_heat_is_carried_in_100_nm_grains_cm-1": {"50%": 63, "90%": 344}, "percent_of_heat_by_the_lowest_three_branches_in_100_nm_grains": 54, "lattice_thermal_diffusivity_mm2_per_s": 1.4, "isochoric_heat_capacity_MJ_per_m3_K": 2.29, "heat_carriers": {"median_free_path_nm": 33, "median_speed_km_per_s": 2.5, "median_lifetime_ps": 11, "percent_of_heat_capacity_that_carries_half_the_heat": 0.48}, "frequency_below_which_heat_is_carried_cm-1": {"50%": 48, "90%": 252}, "percent_of_heat_by_frequency_cm-1": {"0 to 50": 53, "50 to 100": 25, "100 to 150": 5, "150 to 200": 4, "200 to 250": 3, "250 to 300": 2, "300 to 350": 2, "350 to 400": 2, "over 400": 5}, "percent_of_heat_by_branch": {"1": 22, "2": 26, "3": 20, "4": 2, "5": 5, "6": 3, "7 to 54": 22}, "modes_that_carry_the_most_heat": [{"branch": 3, "at": "q = (1/9, 0, 0)", "equivalent_wavevectors": 4, "frequency_cm-1": 40, "speed_km_per_s": 5.9, "lifetime_ps": 24, "percent_of_heat": 7.6}, {"branch": 1, "at": "q = (1/9, 0, 0)", "equivalent_wavevectors": 4, "frequency_cm-1": 16, "speed_km_per_s": 2.5, "lifetime_ps": 94, "percent_of_heat": 5.5}, {"branch": 3, "at": "q = (1/9, 0, 1/5)", "equivalent_wavevectors": 8, "frequency_cm-1": 51, "speed_km_per_s": 4.6, "lifetime_ps": 12, "percent_of_heat": 4.5}, {"branch": 2, "at": "q = (1/9, 0, 1/5)", "equivalent_wavevectors": 8, "frequency_cm-1": 32, "speed_km_per_s": 2.9, "lifetime_ps": 25, "percent_of_heat": 3.7}, {"branch": 1, "at": "q = (1/9, 0, 1/5)", "equivalent_wavevectors": 8, "frequency_cm-1": 27, "speed_km_per_s": 2.5, "lifetime_ps": 28, "percent_of_heat": 3.2}, {"branch": 2, "at": "q = (1/9, 0, 0)", "equivalent_wavevectors": 4, "frequency_cm-1": 17, "speed_km_per_s": 2.6, "lifetime_ps": 52, "percent_of_heat": 3.2}, {"branch": 2, "at": "q = (1/9, 1/9, 1/5)", "equivalent_wavevectors": 8, "frequency_cm-1": 41, "speed_km_per_s": 3.3, "lifetime_ps": 18, "percent_of_heat": 3.1}, {"branch": 3, "at": "q = (0, 0, 1/5)", "equivalent_wavevectors": 2, "frequency_cm-1": 40, "speed_km_per_s": 4.6, "lifetime_ps": 23, "percent_of_heat": 3.0}], "heat_capacity_weighted_anharmonic_linewidth_percent_of_frequency": 4.2, "cubic_forces_at_classical_thermal_displacements_percent_of_harmonic": 16, "four_phonon_percent_of_heat_carrying_phonons_scattering": 12, "tunnelling_percent_of_conductivity": 12}, "ground_state": {"method": "r²SCAN", "program": "dft", "energy_above_hull_meV_per_atom": 0, "magnetic_order": "antiferromagnetic"}, "notes_on_the_results": {"notes": ["The conductivity would be 20% higher without four-phonon scattering, and unchanged in the relaxation-time approximation.", "Our own correction for the longest sound waves, which phono3py's mesh samples poorly, gives 15% of the conductivity.", "The grains' walls are taken to scatter every phonon. The conductivity in grains includes 0.39 W/(m K) of tunnelling, which was calculated again with the walls' scattering added to the modes' widths. The values by axis within one grain include tunnelling.", "Tunnelling isn't calculated again for the mean values without four-phonon scattering and with one isotope of each element, but is held at 0.38 W/(m K).", "By the fitted force constants, the lowest optical mode at Γ is 68 cm⁻¹, moving the atoms mostly along c, with 93% of its kinetic energy on K; and the lowest mode of the waves that double the cell, at M, is 26 cm⁻¹, moving the atoms mostly along c, with 65% of its kinetic energy on K and 18% on O (13% on O2). Under 40 cm⁻¹ the fit can be off by tens of cm⁻¹, and can hide a weak instability. A mode can be low because its atoms are heavy, so these shares needn't show which atom is held most loosely.", "At 300 K its phonons are strongly damped. Heat then also shifts their frequencies, which is left out, and can change the value by a third or more.", "A separate calculation of its harmonic spectrum, by frozen waves, found no imaginary mode at its own wavevectors.", "The remaining notes are on the crystal's structure and ground state.", "Its Eu has a moment of about 6 μB, which marks it as trivalent, or nearly so. The real trivalent ion has no moment in its ground state, since its orbital moment, which is left out here, cancels its spin. r²SCAN also puts its one empty majority-spin 4f level at or just above the Fermi level, which closes any real gap or makes it far too narrow."]}, "run_times": {"this_property": ["Drawing of randomly displaced supercells: 2 s on 4 vCPUs (AMD EPYC).", "r²SCAN single point, 70 runs (spin-polarised): from 18 s (54 atoms, 6 k-points) to 87 s (90 atoms, 12 k-points) on 16 vCPUs (AMD EPYC), summing to 49 min.", "PBEsol+U single point, 5 runs (18 atoms, spin-polarised): from 13 s (36 k-points) to 34 s (150 k-points) on 4 vCPUs (AMD EPYC), summing to 93 s.", "PBEsol+U search for the lowest filling of the orbitals, 2 runs (18 atoms, spin-polarised, light settings): 15 s (18 k-points) and 38 s (8 k-points) on 4 vCPUs (AMD EPYC).", "PBEsol+U relaxation (18 atoms, 36 k-points, spin-polarised, 7 steps): 38 s on 4 vCPUs (AMD EPYC).", "PBEsol+U single point with band energies, 2 runs (18 atoms, 150 k-points, spin-polarised): 17 s (bands at 23 k-points) and 18 s (bands at 43 k-points) on 16 vCPUs (AMD EPYC).", "PBEsol+U DFPT permittivity and Born charges with their ground state (18 atoms, 64 k-points, 64-point k-mesh for the field's response in a reduced basis, spin-polarised): 2.9 min on 16 vCPUs (AMD EPYC).", "phono3py and FourPhonon, phonon Boltzmann transport with three-phonon scattering and randomly sampled four-phonon processes, after a fit of force constants to given forces (18 atoms, 405 three-phonon q-points): 2.6 min on 16 vCPUs (AMD EPYC).", "Together these used 15 vCPU-hours."]}}